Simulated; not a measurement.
{"material": "A free film of α (corundum, R-3c) Al2O3 with (10-10) faces, 12 layers of cations thick, at -2% biaxial strain, bare", "series": ["A free film of α (corundum, R-3c) Al2O3 with (10-10) faces, 12 layers of cations thick, bare. What changes is the strain."], "method": "Plane-wave PAW DFT in VASP 6.6.1, with static nuclei and a 600 eV cutoff, on a neutral periodic film of Al48O72 with 14 Å of vacuum and a dipole correction. It was cut from the crystal's r²SCAN+rVV10 structure (indexed on a cell of 4.750, 4.750 and 12.963 Å at 90.0°, 90.0° and 120.0°), with a face of 4.655 × 12.704 Å at 90.0°. Energies are on a 2×1 k-mesh that is shifted off Γ. There is no vibrational energy, substrate or electrode. The learned potential PET-MAD, with an electrostatic term of ours, relaxed 2121 arrangements of a face on 5 cuts of the crystal, with the inside held, and then 88 whole films. It also relaxed 12 starts made from the forms that like films take at another thickness or strain, in a smaller cell or in a like compound. With steps from PET-MAD, r²SCAN+rVV10 relaxed 6 structures, and this is the lowest that keeps the phase. The others ended +0.00, +0.02, +0.03, +0.06 and +0.10 eV from it. No larger cell was searched, and no other phase unless this film or a like one fell into it. Every atom was free, with no symmetry. The other functionals' values are single points on that structure and on its crystal's. By our own marks, a film keeps its phase if at most a twentieth of its middle layers' bonds break, as few are new, and as vectors they lie within 0.35 Å of the crystal's on average. A bond that moves by over 1.2 Å counts as broken.", "known_errors": ["r²SCAN+rVV10's bare surface energies, as means over Wulff shapes, against 17 measured on oxides, nearly all by calorimetry on powders: 28% off on average (our mark is 25%), and 7 are too large in size; the changes between them are 79% off (mark 50%), and 37 of 49 go the right way. This missed our marks. The measurements disagree too: monoclinic ZrO2 has 3.45 J/m² by its heat of solution (Radha et al., 2009), and 1.93 by that of adsorbing water (Drazin and Castro, 2015).", "r²SCAN+rVV10's shifts of the outer atoms, against 18 from diffraction on TiO2, Al2O3, MgO and ZnO: 64% off on average (our mark is 40%), and 12 are too large in size; 16 of 18 have the right sign. This missed our marks.", "The crystals' ionisation energies in HSE06, one-shot or self-consistent, against 9 from photoemission on oxides and GaN: 7% off on average (our mark is 10%), and 3 are too large in size; the changes between them are 71% off (mark 50%), and 24 of 27 go the right way. This missed our marks.", "A search with twice the effort, from another seed, found a lower form, by over 0.02 J/m², in 0 of 40 bare films that keep their phase. The largest gain was 0.00 J/m², or 0% of their mean surface energy.", "The records give the forms so found, but a film with no such start may have missed as much.", "In PBEsol, Quantum ESPRESSO's energies for each area differ from VASP's by 1.1% on average, in 82 of our bare films.", "On average over the 27 of our bare Al2O3 films that had both, one-shot HSE06 differs from self-consistent HSE06 by 0.2% in the energy for each area, +0.06 eV (+0.8%) in the ionisation energy and -0.01 eV (-0.2%) in the gap."], "thickness_at_the_crystal's_density_nm": 1.67, "r²SCAN+rVV10_phase": "Of the 144 bonds that its middle has as cut, it has broken 0, and it has made 0 new. As vectors they lie 0.04 Å from the crystal's. The coordination there is 5.8. So it keeps its phase.", "energies": {"about": "The film's energy over that of its crystal under the same strain, for the area of its two faces, so it's their mean.", "surface_energy_J_per_m2": {"r²SCAN+rVV10": 2.574, "r²SCAN": 2.297, "PBEsol": 2.193, "LDA": 2.548, "spread_as_percent_of_the_main_value": 15}, "the_compound's_usual_phase": "α (corundum, R-3c)", "the_film's_energy_over_that_phase's_crystal_meV_per_cation": {"r²SCAN+rVV10": 425.5, "r²SCAN": 387.3, "PBEsol": 378.6, "LDA": 411.9}, "its_own_crystal's_part_of_that_meV_per_cation": {"r²SCAN+rVV10": 29.7, "r²SCAN": 34.2, "PBEsol": 41.3, "LDA": 20.0}}, "r²SCAN+rVV10_stress": {"about": "The film's stress beyond its crystal's, as the mean of its two faces. It's positive where a face would shrink, and x is along the cell's first axis.", "surface_stress_N_per_m": {"xx": 5.54, "yy": 6.39, "xy": -0.01}, "the_crystal's_own_GPa": {"xx": -11.34, "yy": -11.93, "xy": 0.01}}, "levels_eV": {"the_top's_vacuum_over_the_bottom's": {"r²SCAN+rVV10": 0.0, "r²SCAN": 0.0, "PBEsol": 0.0, "LDA": 0.0}}, "r²SCAN+rVV10_structure": {"about": "Coordinations are Hoppe's effective ones, with their weighted bond lengths. An anion's charge is Bader's, with its hydrogens'. A face's anions are those down to 1.2 Å under its outer layer of cations.", "space_group_within_0.05_A": "P2_1/c", "its_cut_leaves_two_like_faces": true, "the_crystal": {"coordination": 5.8, "bond_A": 1.881, "bader_charge_e": 2.52, "anions": ["6 O on 4 cations at 1.89 Å, -1.68 e"]}, "layers_of_cations_from_the_top": {"coordination": [3.9, 4.8, 5.3, 5.8, 5.8, 5.8, 5.8, 5.8, 5.8, 5.3, 4.8, 3.9], "bond_A": [1.792, 1.857, 1.865, 1.887, 1.886, 1.88, 1.88, 1.886, 1.887, 1.865, 1.857, 1.792], "bader_charge_e": [2.49, 2.51, 2.51, 2.52, 2.52, 2.52, 2.52, 2.52, 2.52, 2.51, 2.51, 2.49]}, "spacings_between_them_A": [1.38, 1.541, 1.368, 1.41, 1.377, 1.4, 1.377, 1.41, 1.368, 1.541, 1.38], "their_changes_from_the_crystal's_percent": [-0.6, 11.0, -1.4, 1.6, -0.8, 0.9, -0.8, 1.6, -1.4, 11.0, -0.6], "each_face's_anions_and_any_foreign_ones_inside": {"top": ["2 O on 2 cations at 1.75 Å, -1.63 e", "4 O on 3 cations at 1.86 Å, -1.66 e"], "bottom": ["2 O on 2 cations at 1.75 Å, -1.63 e", "4 O on 3 cations at 1.86 Å, -1.66 e"]}, "cell_A": [[4.655, 0.0, 0.0], [0.0, 12.704, 0.0], [0.0, 0.0, 31.0]], "fractional_positions": {"O": "0.8806 0.6984 0.7738; 0.1176 0.1985 0.7738; 0.1859 0.9359 0.7591; 0.8122 0.4359 0.7590; 0.3445 0.5647 0.7409; 0.6536 0.0647 0.7409; 0.7638 0.8716 0.7089; 0.2343 0.3716 0.7089; 0.1970 0.7531 0.7059; 0.8013 0.2531 0.7059; 0.1941 0.0756 0.7007; 0.8041 0.5756 0.7007; 0.2851 0.9115 0.6602; 0.7131 0.4115 0.6602; 0.3281 0.5754 0.6575; 0.6701 0.0754 0.6575; 0.6489 0.7358 0.6525; 0.3493 0.2358 0.6525; 0.8393 0.9100 0.6181; 0.1589 0.4100 0.6181; 0.1834 0.7451 0.6123; 0.8148 0.2451 0.6123; 0.1611 0.0758 0.6062; 0.8371 0.5758 0.6062; 0.6474 0.7448 0.5710; 0.3508 0.2448 0.5710; 0.6968 0.0772 0.5667; 0.3015 0.5772 0.5667; 0.3447 0.9100 0.5642; 0.6536 0.4101 0.5642; 0.1548 0.0783 0.5258; 0.8436 0.5783 0.5258; 0.8066 0.9104 0.5226; 0.1918 0.4104 0.5226; 0.1512 0.7442 0.5184; 0.8471 0.2442 0.5184; 0.3470 0.9117 0.4816; 0.6514 0.4117 0.4816; 0.3067 0.2455 0.4774; 0.6916 0.7455 0.4774; 0.6548 0.0775 0.4742; 0.3436 0.5776 0.4742; 0.1535 0.7458 0.4358; 0.8449 0.2458 0.4358; 0.1968 0.0787 0.4333; 0.8016 0.5787 0.4333; 0.1477 0.4111 0.4290; 0.8507 0.9111 0.4290; 0.6612 0.0800 0.3938; 0.3373 0.5800 0.3938; 0.6836 0.4108 0.3877; 0.3148 0.9107 0.3877; 0.3395 0.2458 0.3819; 0.6589 0.7459 0.3819; 0.1491 0.4201 0.3475; 0.8493 0.9201 0.3475; 0.8283 0.5805 0.3425; 0.1702 0.0805 0.3425; 0.7853 0.2443 0.3398; 0.2132 0.7443 0.3398; 0.6942 0.0802 0.2993; 0.3043 0.5802 0.2993; 0.6971 0.4027 0.2941; 0.3014 0.9027 0.2940; 0.2640 0.2842 0.2911; 0.7345 0.7842 0.2911; 0.1537 0.0911 0.2591; 0.8448 0.5911 0.2591; 0.6860 0.2199 0.2409; 0.3125 0.7199 0.2409; 0.6178 0.9573 0.2262; 0.3808 0.4573 0.2262", "Al": "0.0241 0.0742 0.7534; 0.9740 0.5741 0.7534; 0.9979 0.8128 0.7483; 0.0003 0.3128 0.7483; 0.4575 0.9555 0.7141; 0.5407 0.4556 0.7140; 0.4722 0.6602 0.6986; 0.5260 0.1601 0.6986; 0.9881 0.8049 0.6598; 0.0101 0.3049 0.6598; 0.0134 0.0176 0.6534; 0.9849 0.5176 0.6534; 0.4882 0.8460 0.6138; 0.5100 0.3460 0.6138; 0.4901 0.6417 0.6112; 0.5082 0.1417 0.6112; 0.9959 0.9737 0.5675; 0.0024 0.4737 0.5675; 0.0034 0.1805 0.5665; 0.9948 0.6805 0.5665; 0.4991 0.8091 0.5231; 0.4992 0.3091 0.5231; 0.5008 0.0136 0.5220; 0.4975 0.5136 0.5220; 0.0008 0.1423 0.4780; 0.9975 0.6423 0.4780; 0.9990 0.8469 0.4768; 0.9993 0.3468 0.4768; 0.5033 0.9753 0.4335; 0.4951 0.4754 0.4335; 0.4961 0.1822 0.4325; 0.5023 0.6822 0.4325; 0.0082 0.0141 0.3888; 0.9903 0.5141 0.3888; 0.9885 0.3099 0.3862; 0.0100 0.8099 0.3862; 0.5134 0.1382 0.3466; 0.4851 0.6382 0.3465; 0.4884 0.3509 0.3402; 0.5101 0.8509 0.3402; 0.9724 0.4956 0.3014; 0.0261 0.9956 0.3014; 0.9576 0.2002 0.2860; 0.0410 0.7002 0.2859; 0.4981 0.3429 0.2517; 0.5004 0.8429 0.2517; 0.5242 0.0816 0.2466; 0.4744 0.5816 0.2466"}}, "run_times": ["a crystal's r²SCAN+rVV10 relaxation in VASP, with steps from PET-MAD, 2 runs (10 atoms): 409 to 947 s each on 8 vCPUs (AMD EPYC).", "a search of the faces with the learned potential PET-MAD, 6 runs (120 atoms): 232 to 1,012 s each on 16 vCPUs (AMD EPYC, Intel Xeon).", "a film's r²SCAN+rVV10 relaxation in VASP, with steps from PET-MAD, 6 runs (120 atoms): 569 to 1,139 s each on 32 vCPUs (AMD EPYC, Intel Xeon).", "relaxations with the learned potential PET-MAD, 4 runs (120 atoms): 47 to 78 s each on 8 vCPUs (AMD EPYC, Intel Xeon).", "a film's single points in VASP, in r²SCAN+rVV10, r²SCAN, PBEsol and the LDA, with Bader's charges by critic2 (120 atoms): 1,316 s on 32 vCPUs (AMD EPYC).", "a crystal's single points in VASP, in r²SCAN+rVV10, r²SCAN, PBEsol and the LDA, with Bader's charges by critic2, 3 runs (10 atoms): 185 to 340 s each on 8 vCPUs (AMD EPYC).", "a crystal's one-shot HSE06 single point in VASP, after one in r²SCAN+rVV10 (10 atoms): 212 s on 8 vCPUs (AMD EPYC).", "a crystal's one-shot HSE06 single point in VASP, after one in r²SCAN+rVV10, 2 runs (10 atoms): 375 to 467 s each on 16 vCPUs (AMD EPYC)."]}